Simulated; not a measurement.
{"formula": "Y3Bi2As", "space_group": "P-3m1", "property": "Bader charges", "method": {"name": "r²SCAN+rVV10, with Bader's analysis of the density", "program": "our DFT code", "known_error": "In our tests on over 100 crystals, our DFT code's and VASP's mean charges of an element differed by 0.01 e in the median, and by about 0.3 e at most, in perchlorates, where our DFT code's match a calculation with all the electrons."}, "notes": ["Sites are numbered by element in the order of the structure's list, and are given only where an element's atoms differ by 0.05 e or more.", "A Bader charge is not an oxidation state: in a salt it's usually smaller, and in an alloy it also counts how the atoms share the space.", "Our own script averages the atoms' charges, and gives any maximum of the density on a bond between two like atoms of a non-metal or metalloid to those atoms.", "Electrons between the atoms, as in an electride, count as an atom's unless the density has a maximum there.", "The values leave out spin–orbit coupling."], "structure": {"cell": {"a": 4.308, "c": 10.72}, "sites": [["Y", "1a", 0, 0, 0], ["Y", "2d", "1/3", "2/3", 0.3518], ["Bi", "2d", "1/3", "2/3", 0.8255], ["As", "1b", 0, 0, 0.5]], "relaxed_in": "r²SCAN+rVV10", "starting_structure": "a calculated one from the Open Quantum Materials Database"}, "values": {"mean_charges_e": {"Y": 1.74, "Bi": -1.66, "As": -1.89}, "charges_of_unlike_sites_e": {"Y1": 1.69, "Y2": 1.76}, "mean_basin_volumes_Å3": {"Y": 16.8, "Bi": 43.0, "As": 36.0}}, "ground_state": {"method": "r²SCAN+rVV10", "program": "our DFT code", "energy_above_hull_meV_per_atom": 28, "magnetic_order": "none"}, "notes_on_the_results": {"notes": ["The remaining notes are on the crystal's structure and ground state.", "Spin–orbit coupling takes the ground state's density of states at the Fermi level from 0.13 to 0.17 per eV per atom."]}, "run_times": {"this_property": ["Our DFT code, r²SCAN+rVV10 single point with Bader charges (6 atoms, 576 k-points): 17 s on 4 vCPUs (AMD EPYC)."]}}